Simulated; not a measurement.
{"formula": "CaSc2Rh3", "space_group": "P4/mmm", "property": "relaxed structure and formation energy", "method": {"name": "r²SCAN", "program": "dft", "known_error": "On alloys and other crystals with few anions or none in our tests, it missed measured formation enthalpies by 0.05 eV per atom and volumes by 1.5% on average. Its competing phases and elements may have used one too. Put on one zero, their energies agreed within 0.13 meV per atom in nine of ten, but about one magnetic run in fifty ended in another state."}, "notes": ["A learned potential took the relaxation's first steps, and DFT finished it. No distortion of lower symmetry was looked for, except any that an order of spins or orbitals brings, so the crystal may be unstable against one.", "The hull is built from a list of measured and predicted phases of these elements, in the same method. Most of those were relaxed by a learned potential and then loosely by DFT, which in a few left the potential's cell as it was.", "In our tests the cohesive energies of 22 transition metals missed by 0.4 eV per atom on average, and a compound carries its elements' errors in proportion.", "The states at the Fermi level are averaged over about 0.1 eV.", "A label such as Rh1 counts that element's sites, in the structure's order.", "Our list of phases has no other structure of this formula, so none was compared."], "structure": {"cell": {"a": 3.239, "c": 10.03}, "sites": [["Ca", "1a", 0, 0, 0], ["Sc", "2g", 0, 0, 0.3385], ["Rh", "1d", 0.5, 0.5, 0.5], ["Rh", "2h", 0.5, 0.5, 0.1931]], "relaxed_in": "r²SCAN", "before_relaxation": {"source": "a calculated one from the Alexandria database", "space_group": "P4/mmm", "cell": {"a": 3.244, "c": 10.186}, "sites": [["Ca", "1a", 0, 0, 0], ["Sc", "2g", 0, 0, 0.3386], ["Rh", "1d", 0.5, 0.5, 0.5], ["Rh", "2h", 0.5, 0.5, 0.1928]]}}, "values": {"formation_energy_eV_per_atom": -0.847, "energy_above_hull_meV_per_atom": 3, "cohesive_energy_eV_per_atom": 5.26, "band_gap_eV": 0.0, "states_at_fermi_level_per_eV_per_atom": 0.32, "unenhanced_sommerfeld_coefficient_mJ_per_K2_per_mol_of_atoms": 0.75, "density_g_per_cm3": 6.92, "volume_Å3_per_atom": 17.53, "magnetic_order": "none", "dimensions_of_bonding": 3, "is_polar": false, "nearest_neighbours_Å": {"Sc–Rh": 2.71, "Ca–Rh": 3.0}, "neighbours": {"Ca": "8 Rh at 3.00 Å, 4 Ca at 3.24 Å and 2 Sc at 3.40 Å", "Sc": "8 Rh (4 at 2.71 and 4 at 2.81 Å), 5 Sc at 3.24 Å and 1 Ca at 3.40 Å", "Rh1": "8 Sc at 2.81 Å and 6 Rh (2 at 3.08 and 4 at 3.24 Å)", "Rh2": "4 Sc at 2.71 Å, 4 Ca at 3.00 Å and 5 Rh (1 at 3.08 and 4 at 3.24 Å)"}, "lowest_mixture_of_other_formulas": [{"formula": "CaSc4Rh5", "space_group": "P4/mmm", "share_of_atoms": 0.833, "formation_energy_eV_per_atom": -0.941, "structure_is_from": "OQMD"}, {"formula": "CaRh2", "space_group": "P6_3/mmc", "share_of_atoms": 0.094, "formation_energy_eV_per_atom": -0.448, "structure_is_by_analogy": true}, {"formula": "Ca5Rh2", "space_group": "C2/c", "share_of_atoms": 0.073, "formation_energy_eV_per_atom": -0.333, "structure_is_from": "Alexandria"}], "energy_above_that_mixture_meV_per_atom": 3}, "notes_on_the_results": {"notes": ["The formation energy is relative to fcc Ca, hcp Sc (ferromagnetic in r²SCAN, unlike the real metal; the moments lower it by about 40 meV per atom) and fcc Rh.", "The relaxed crystal is itself among the listed phases, one from Alexandria.", "No lower state came from starting with parallel spins."]}, "run_times": {"relaxation_and_ground_state": ["The learned potential PET-MAD, first guess at the structure, which DFT may not use (6 atoms): 11 s on 4 vCPUs (AMD EPYC).", "r²SCAN single point, 5 runs (6 atoms): from 7 s (288 k-points, light settings) to 15 s (864 k-points) on 4 vCPUs (AMD EPYC), summing to 55 s.", "r²SCAN relaxation (6 atoms, 384 k-points, 5 steps): 20 s on 4 vCPUs (AMD EPYC).", "r²SCAN relaxation (6 atoms, 864 k-points, 4 steps): 11 s on 16 vCPUs (AMD EPYC).", "r²SCAN single point with band energies (6 atoms, 432 k-points, bands at 205 k-points): 22 s on 4 vCPUs (AMD EPYC).", "Together these used 10 vCPU-minutes."]}}